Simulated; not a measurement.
{"formula": "ScFe2B2C", "space_group": "I4/mmm", "property": "Bader charges", "method": {"name": "r²SCAN, with Bader's analysis of the density", "program": "our DFT code", "known_error": "In our tests on over 100 crystals, our DFT code's and VASP's mean charges of an element differed by 0.01 e in the median, and by about 0.3 e at most, in perchlorates, where our DFT code's match a calculation with all the electrons."}, "notes": ["A Bader charge is not an oxidation state: in a salt it's usually smaller, and in an alloy it also counts how the atoms share the space.", "Our own script averages the atoms' charges, and gives any maximum of the density on a bond between two like atoms of a non-metal or metalloid to those atoms.", "Electrons between the atoms, as in an electride, count as an atom's unless the density has a maximum there.", "The remaining notes are on the crystal's structure and ground state.", "r²SCAN puts the magnetic metals Cr, Fe and Co too low in energy beside many of their compounds, so one that has been made can seem unstable, most of all where that element is among its competing phases.", "r²SCAN can give a metal moments that are too large, or that the real one lacks, and can choose the wrong order."], "structure": {"cell": {"a": 3.338, "c": 11.187}, "sites": [["Sc", "2a", 0, 0, 0], ["Fe", "4d", 0, 0.5, 0.25], ["B", "4e", 0, 0, 0.369], ["C", "2b", 0, 0, 0.5]], "relaxed_in": "r²SCAN", "starting_structure": "a guess, made by putting other elements into a structure that a learned potential had relaxed, and scaling its cell"}, "values": {"mean_charges_e": {"Sc": 1.77, "Fe": 0.18, "B": 0.25, "C": -2.63}, "mean_basin_volumes_Å3": {"Sc": 9.9, "Fe": 11.4, "B": 7.5, "C": 14.5}}, "ground_state": {"method": "r²SCAN", "program": "our DFT code", "energy_above_hull_meV_per_atom": 124, "magnetic_order": "antiferromagnetic"}, "run_times": {"this_property": ["Our DFT code, r²SCAN single point with Bader charges (12 atoms, 726 k-points, spin-polarised): 29 s on 16 vCPUs (AMD EPYC)."]}}